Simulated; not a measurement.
{"formula": "Ba4BiP", "space_group": "P4/mmm", "property": "electric field gradients and quadrupole couplings", "method": {"name": "r²SCAN+rVV10", "program": "dft", "known_error": "In our tests on 74 crystals, 83 quadrupole couplings of various elements lay typically 10% from the measured ones, and within 25% four times in five, though small ones can be far off."}, "notes": ["The gradients are for atoms at rest. Vzz is the tensor's principal value of largest size. A coupling is the size of eQVzz/h, for the isotope's tabulated quadrupole moment Q (Stone, IAEA, INDC(NDS)-0833, 2021, and for Bi arXiv:2503.19488). The gradients are calculated with harder PAW data than usual, which can change the gradients at elements other than Bi by about a tenth.", "Spin–orbit coupling is left out, which can move the gradients at and beside Bi. In our tests it moved some heavy elements' by next to nothing, and Bi's in Bi₂Se₃ by over half."], "caution": "Some of these results are doubtful; see the notes after them.", "values": {"sites": {"Ba": {"Vzz_1e21_V_per_m2": 1.38, "asymmetry": 0.7, "isotope": "137Ba", "quadrupole_coupling_size_MHz": 7.89, "highest_NQR_line_MHz": 4.26}, "Bi": {"Vzz_1e21_V_per_m2": -1.96, "asymmetry": 0.0, "Vzz_axis": "along c", "isotope": "209Bi", "quadrupole_coupling_size_MHz": 20.0, "highest_NQR_line_MHz": 3.33}, "P": {"Vzz_1e21_V_per_m2": 0.18, "asymmetry": 0.0}}}, "structure": {"cell": {"a": 5.598, "c": 8.059}, "sites": [["Ba", "4i", 0, 0.5, 0.2759], ["Bi", "1a", 0, 0, 0], ["P", "1d", 0.5, 0.5, 0.5]], "relaxed_in": "r²SCAN+rVV10", "starting_structure": "a calculated one from the Alexandria database"}, "ground_state": {"method": "r²SCAN+rVV10", "program": "dft", "energy_above_hull_meV_per_atom": 68, "magnetic_order": "none"}, "notes_on_the_results": {"notes": ["By Löwdin's projections, Bi's p orbital along the axis of Vzz holds 1.27 electrons, and the two across it 1.31 each on average. These counts move charge from anions to cations, so they compare only between sites with like neighbours, and to about 0.03 electron. In our tests an imbalance of under 0.2 electron followed the gradient poorly.", "At Ba and P, a coarser mesh of k-points may change the gradient by up to a quarter, or by 0.04 × 10²¹ V/m² where it is small."]}, "run_times": {"this_property": ["r²SCAN+rVV10 single point with electric field gradients (6 atoms, 1,620 k-points, 800 eV cutoff): 75 s on 16 vCPUs (Intel Xeon).", "r²SCAN+rVV10 single point with electric field gradients (6 atoms, 720 k-points, 800 eV cutoff): 76 s on 4 vCPUs (Intel Xeon).", "r²SCAN+rVV10 single point (6 atoms, 384 k-points): 27 s on 4 vCPUs (Intel Xeon).", "Together these used 27 vCPU-minutes."]}}